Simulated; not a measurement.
{"subject": "A step of wet etching: the Si–H bond of SiH(GeH₃)F–H, attacked in water by HF, with 3 further water molecules", "context": "The cluster is a free molecule that stands for one site of SiGe, with no lattice to hold it. The etchant is met in dilute HF. Clusters and etchants are crossed systematically, so this needn't be a workable etch, and one step's rate isn't a film's etch rate.", "cluster_smiles": "F[SiH:1]([GeH3])[H:2]", "etchant_smiles": "[FH:3]", "numbered_atoms": "1 is the centre, 2 leaves it, and 3 or an atom like it attacks. Protons on N, O, S and halogens are free to move, so the names are of the starting forms.", "total_charge": 0, "method": {"search": "A learned potential (OrbMol-v2), with a correction for the solvent that we fitted to DFT, searched at random for the complexes, intermediates and saddles, with protons passing directly or by way of the other molecules. It kept only paths on which the named etchant breaks the named bond, though a water may bind the centre too, and which leave the cluster's other bonds whole. So an attack by another of the molecules, on another bond or on a capping group may be faster. Most of that search ran on a quicker network that we taught to copy the potential, which then refined the lowest. All structures are closed shells, so no path by way of radicals, or of the solid's own electrons and holes, was searched.", "structures_and_vibrations": "B3LYP-D4 in PySCF, in a C-PCM continuum of water with SMD's radii (but at least 2 Å for metals), then converged the lowest candidates, followed each saddle downhill to both its ends by relaxations in short steps, and gave the vibrations, by differences of its forces. Its basis is def2-SVP on H to F, and def2-TZVP on heavier atoms without the main groups' f functions, with diffuse functions on N, chalcogens and halogens. Every structure, vibration and energy here is from DFT or beyond. ", "energies": "Final energies are single points by PySCF, in the def2-TZVPD basis with density fitting, in SMD's continuum of water at 25 °C, with SMD18's radii for Br and I and at least 2 Å for each metal. Elements past Kr have def2's scalar-relativistic core potentials, and there is no other relativity, no spin–orbit coupling and no counterpoise correction. The second continuum is C-PCM, with 1.2 times the van der Waals radii (1.32 Å for H, and at least 2.4 Å for metals) and no surface tensions. The values in a vacuum are on the same structures. There most ions with two or more negative charges don't bind their last electrons, which only the basis holds in. CCSD(T) is a composite estimate of its basis limit in a vacuum, with ωB97M-V's solvation energy added: Hartree–Fock in quadruple zeta, MP2's correlation extrapolated from triple and quadruple zeta (both by PySCF), and Psi4's DLPNO-CCSD(T) less its local MP2 in triple zeta, with its normal cut-offs, but for a tight one on pairs and looser ones on triples. The bases are jun-cc-pV(n+d)Z for H, B to F and Al to Cl, cc-pwCVnZ for the d block, and aug-cc-pwCVnZ less its highest diffuse shell for the heavier p block, with core potentials from Cu on. The d block's outer cores and the heavier p block's d shells are correlated, and other cores are frozen. On 14 small reactions of ours, the local approximation was 0.014 eV (0.6% of their mean size) from canonical CCSD(T) on average, and at most 0.04 eV (3%), and bound every complex a little too weakly.", "charges_and_bond_orders": "Charges, Wiberg's bond orders (both in intrinsic atomic orbitals) and frontier levels are ωB97M-V's in SMD. Atoms are numbered by their lines in that point's own structure, and angles are in degrees.", "free_energies": "A free energy adds to each method's energy the zero-point and thermal terms of a rigid rotor and harmonic oscillator, with Grimme's free-rotor entropy for soft modes, at 1 mol/L. Each state is the lowest arrangement that was found for it, with no symmetry number or entropy of conformers, so values are for one bond. Changes of conformer and of hydrogen bonds, the moves of protons away from an intermediate's centre or within the reactants' and products' complexes, and a metal's uptake of water are all taken to be fast.", "barriers_and_rates": "The barrier is the largest rise in free energy along the path, from the separate reactants, their complex, or any intermediate that is reached before that rise's top. B3LYP-D4, with estimated thermal terms, judges which minima off the path are so reached. But where such a minimum seemed deep enough to raise the barrier, and its way in lay within about 30 kJ/mol of that top, ωB97M-V at 25 °C settles it for all methods. Every method's barrier is along the path that is lowest by ωB97M-V, which needn't be its own lowest. Rates are Eyring's, with no tunnelling or recrossing. The continuum is that of pure water at 25 °C at every temperature, which is a rough stand-in for a hot or concentrated bath, and its own entropy is counted in the energy. Bringing molecules together costs a gas's entropy here, so a barrier from the separate reactants probably grows too fast with temperature, by roughly 15 kJ/mol in 100 K, and these rates give no reliable activation energy."}, "known_errors": "These calculations missed their check against measurements, in every method. On 31 measured rates of molecules in water, ωB97M-V's barriers are 13 kJ/mol (17%) off on average, which is over a hundredfold in rate. It orders 49 of 53 clearly different pairs of molecules' rates rightly, but its differences are about as far off as the measured ones are large. Against 19 etch rates of Si, Ge and their compounds, each taken as one site's barrier, it's 27 kJ/mol (30%) off, and orders only 16 of 21 clear pairs rightly, so it doesn't predict selectivities. Its 22 activation energies are 30 kJ/mol (51%) too low on average. No molecule tested an oxidation, fluoride's attack on Si, or any bond of Si or Ge but Si–O, and nothing tested HfO₂, ZrO₂, a low-k film or any III–V compound but AlN. For Si–Si and Si–H bonds, ωB97M-V's barriers are 4 kJ/mol (5%) off on average against five etch rates of silicon, in baths with no oxidant. In our own tests, three new searches in place of the one, with an earlier and less thorough way of following them up, moved 102 barriers by 4 kJ/mol (6%) on average, 13 of them by over 10, and by at most 26. Converging and vibrating the structures again in a triple-zeta basis on every atom moved 21 smaller cases' barriers by 1.2 kJ/mol (1.4%) on average, and by at most 4. The forces leave out the grid's response. Adding it, on a finer grid, moved 34 structures' free energies by 0.3 kJ/mol on average (0.4% of a typical barrier), and by at most 3.", "separate_reactants": {"about": "The zero of every level is the cluster alone at 1 mol/L, and the etchant together with its waters at 1 mol/L, each in the continuum.", "cluster": {"centre": "Si2", "centre's_charge": 0.96, "centre's_neighbours": [{"atoms": "Si2–H4", "group": "H, which leaves", "length_ang": 1.482, "bond_order": 0.92, "charge": -0.16}, {"atoms": "Si2–F1", "group": "F", "length_ang": 1.641, "bond_order": 0.6, "charge": -0.6, "hydrogen_bonds_accepted": 0, "angle_from_the_leaving_atom": 106}, {"atoms": "Si2–Ge3", "group": "GeH₃", "length_ang": 2.388, "bond_order": 0.97, "charge": 0.2, "angle_from_the_leaving_atom": 113}, {"atoms": "Si2–H5", "group": "H", "length_ang": 1.482, "bond_order": 0.92, "charge": -0.16, "angle_from_the_leaving_atom": 110}], "highest_filled_eV": -10.091, "lowest_empty_eV": 0.988}, "etchant_with_its_waters": {"molecules": "HF + 3 H₂O", "highest_filled_eV": -11.694}}, "mechanism": "associative: the centre takes a new group, and the bond breaks afterwards", "lowest_path_found": [{"point": "the reactants' complex", "molecules": "GeSiH₅F + HF + 3 H₂O", "free_energy_at_25_C_kJ_per_mol": {"ωB97M-V": 28.0, "PBE0-D3(BJ)": 29.9, "r²SCAN-D4": 29.0, "LC-ωPBE-D3(BJ)": 29.3, "CCSD(T)": 33.1, "ωB97M-V in C-PCM": 28.2}, "energy_without_thermal_terms_by_ωB97M-V_kJ_per_mol": -22.7, "centre": "Si2", "centre's_charge": 0.94, "centre's_neighbours": [{"atoms": "Si2–H4", "group": "H, which leaves", "length_ang": 1.478, "bond_order": 0.92, "charge": -0.17}, {"atoms": "Si2–F1", "group": "F", "length_ang": 1.664, "bond_order": 0.55, "charge": -0.62, "hydrogen_bonds_accepted": 0, "angle_from_the_leaving_atom": 102}, {"atoms": "Si2–Ge3", "group": "GeH₃", "length_ang": 2.389, "bond_order": 0.97, "charge": 0.19, "angle_from_the_leaving_atom": 116}, {"atoms": "Si2–H9", "group": "H", "length_ang": 1.478, "bond_order": 0.92, "charge": -0.17, "angle_from_the_leaving_atom": 114}]}, {"point": "saddle 1", "what": "Between the two ends of its descents, Si2–F5 forms.", "unstable_mode_per_cm": "81i", "that_mode_mostly_changes": ["Si2–F5"], "free_energy_at_25_C_kJ_per_mol": {"ωB97M-V": 32.4, "PBE0-D3(BJ)": 32.7, "r²SCAN-D4": 28.0, "LC-ωPBE-D3(BJ)": 32.7, "CCSD(T)": 43.4, "ωB97M-V in C-PCM": 43.3}, "energy_without_thermal_terms_by_ωB97M-V_kJ_per_mol": -20.1, "centre": "Si2", "centre's_charge": 0.95, "centre's_neighbours": [{"atoms": "Si2–H4", "group": "H, which leaves", "length_ang": 1.477, "bond_order": 0.92, "charge": -0.17}, {"atoms": "Si2–F1", "group": "F", "length_ang": 1.676, "bond_order": 0.53, "charge": -0.64, "hydrogen_bonds_accepted": 0, "angle_from_the_leaving_atom": 100}, {"atoms": "Si2–Ge3", "group": "GeH₃", "length_ang": 2.389, "bond_order": 0.97, "charge": 0.19, "angle_from_the_leaving_atom": 117}, {"atoms": "Si2–F5", "group": "F", "length_ang": 2.346, "bond_order": 0.15, "charge": -0.6, "hydrogen_bonds_accepted": 2, "angle_from_the_leaving_atom": 77}, {"atoms": "Si2–H9", "group": "H", "length_ang": 1.477, "bond_order": 0.92, "charge": -0.17, "angle_from_the_leaving_atom": 115}], "other_changing_bonds": [{"atoms": "O8–H13", "length_ang": 1.122, "bond_order": 0.51}]}, {"point": "intermediate 1", "what": "an adduct", "molecules": "GeSiH₅F₂⁻ + H₃O⁺ + 2 H₂O", "free_energy_at_25_C_kJ_per_mol": {"ωB97M-V": 25.0, "PBE0-D3(BJ)": 26.9, "r²SCAN-D4": 25.2, "LC-ωPBE-D3(BJ)": 24.8, "CCSD(T)": 37.1, "ωB97M-V in C-PCM": 41.2}, "energy_without_thermal_terms_by_ωB97M-V_kJ_per_mol": -29.3, "centre": "Si2", "centre's_charge": 1.0, "centre's_neighbours": [{"atoms": "Si2–H4", "group": "H, which leaves", "length_ang": 1.485, "bond_order": 0.9, "charge": -0.2}, {"atoms": "Si2–F1", "group": "F", "length_ang": 1.742, "bond_order": 0.45, "charge": -0.68, "hydrogen_bonds_accepted": 0, "angle_from_the_leaving_atom": 93}, {"atoms": "Si2–Ge3", "group": "GeH₃", "length_ang": 2.402, "bond_order": 0.94, "charge": 0.15, "angle_from_the_leaving_atom": 120}, {"atoms": "Si2–F5", "group": "F", "length_ang": 1.895, "bond_order": 0.33, "charge": -0.64, "hydrogen_bonds_accepted": 1, "angle_from_the_leaving_atom": 86}, {"atoms": "Si2–H9", "group": "H", "length_ang": 1.483, "bond_order": 0.91, "charge": -0.19, "angle_from_the_leaving_atom": 120}]}, {"point": "saddle 2", "what": "Between the two ends of its descents, Si2–H4 breaks and H16 moves from O7 to H4.", "unstable_mode_per_cm": "956i", "that_mode_mostly_changes": ["O7–H16", "H4–H16"], "free_energy_at_25_C_kJ_per_mol": {"ωB97M-V": 63.3, "PBE0-D3(BJ)": 57.2, "r²SCAN-D4": 45.0, "LC-ωPBE-D3(BJ)": 65.8, "CCSD(T)": 71.6, "ωB97M-V in C-PCM": 71.5}, "energy_without_thermal_terms_by_ωB97M-V_kJ_per_mol": 20.9, "centre": "Si2", "centre's_charge": 1.22, "centre's_neighbours": [{"atoms": "Si2–H4", "group": "H, which leaves", "length_ang": 1.756, "bond_order": 0.38, "charge": -0.27}, {"atoms": "Si2–F1", "group": "F", "length_ang": 1.66, "bond_order": 0.56, "charge": -0.59, "hydrogen_bonds_accepted": 1, "angle_from_the_leaving_atom": 85}, {"atoms": "Si2–Ge3", "group": "GeH₃", "length_ang": 2.389, "bond_order": 0.93, "charge": 0.16, "angle_from_the_leaving_atom": 86}, {"atoms": "Si2–F5", "group": "F", "length_ang": 1.692, "bond_order": 0.5, "charge": -0.65, "hydrogen_bonds_accepted": 0, "angle_from_the_leaving_atom": 176}, {"atoms": "Si2–H9", "group": "H", "length_ang": 1.48, "bond_order": 0.87, "charge": -0.19, "angle_from_the_leaving_atom": 83}], "other_changing_bonds": [{"atoms": "H4–H16", "length_ang": 1.004, "bond_order": 0.39}, {"atoms": "O7–H16", "length_ang": 1.232, "bond_order": 0.42}]}, {"point": "the products' complex", "molecules": "GeSiH₆OF₂ + H₂ + 2 H₂O", "free_energy_at_25_C_kJ_per_mol": {"ωB97M-V": -69.5, "PBE0-D3(BJ)": -54.2, "r²SCAN-D4": -66.4, "LC-ωPBE-D3(BJ)": -63.3, "CCSD(T)": -65.4, "ωB97M-V in C-PCM": -67.3}, "energy_without_thermal_terms_by_ωB97M-V_kJ_per_mol": -97.5, "centre": "Si2", "centre's_charge": 1.35, "centre's_neighbours": [{"atoms": "Si2–H4", "group": "H₂, which leaves", "length_ang": 3.53, "bond_order": 0, "charge": -0.0}, {"atoms": "Si2–F1", "group": "F", "length_ang": 1.692, "bond_order": 0.52, "charge": -0.64, "hydrogen_bonds_accepted": 0}, {"atoms": "Si2–Ge3", "group": "GeH₃", "length_ang": 2.392, "bond_order": 0.92, "charge": 0.14}, {"atoms": "Si2–F5", "group": "F", "length_ang": 1.643, "bond_order": 0.59, "charge": -0.6, "hydrogen_bonds_accepted": 0}, {"atoms": "Si2–O8", "group": "OH₂", "length_ang": 2.034, "bond_order": 0.33, "charge": -0.74, "hydrogen_bonds_accepted": 0}, {"atoms": "Si2–H9", "group": "H", "length_ang": 1.474, "bond_order": 0.87, "charge": -0.2}], "imaginary_modes_counted_as_real_per_cm": ["38i"]}], "barrier": {"at_25_C_kJ_per_mol": {"ωB97M-V": 63.3, "PBE0-D3(BJ)": 57.2, "r²SCAN-D4": 45.0, "LC-ωPBE-D3(BJ)": 65.8, "CCSD(T)": 71.6, "ωB97M-V in C-PCM": 71.5}, "range_over_the_methods_kJ_per_mol": 26.6, "that_range_as_percent_of_ωB97M-V's_barrier": 42, "by_ωB97M-V_it_runs": "from the separate reactants to saddle 2", "its_parts_by_ωB97M-V_kJ_per_mol": {"energy_in_a_vacuum": 37.4, "the_continuum": -16.4, "zero_point_energy": -4.0, "thermal_enthalpy": 2.0, "minus_T_times_entropy": 44.4}, "the_same_rise_by_the_structures'_B3LYP-D4_kJ_per_mol": 75.4}, "rates": [{"celsius": 25, "barrier_by_ωB97M-V_kJ_per_mol": 63.3, "log10_of_the_rate_per_second_with_1_mol_per_L_of_etchant": {"ωB97M-V": 1.7, "PBE0-D3(BJ)": 2.8, "r²SCAN-D4": 4.9, "LC-ωPBE-D3(BJ)": 1.3, "CCSD(T)": 0.2, "ωB97M-V in C-PCM": 0.3}, "log10_of_the_dilute_rate_constant_from_the_separate_reactants_by_ωB97M-V_L_per_mol_s": 1.7}, {"celsius": 80, "barrier_by_ωB97M-V_kJ_per_mol": 72.1, "log10_of_the_rate_per_second_with_1_mol_per_L_of_etchant": {"ωB97M-V": 2.2, "PBE0-D3(BJ)": 3.1, "r²SCAN-D4": 4.9, "LC-ωPBE-D3(BJ)": 1.8, "CCSD(T)": 1.0, "ωB97M-V in C-PCM": 1.0}}], "other_minima": [{"point": "intermediate 2", "what": "an adduct", "molecules": "GeSiH₇OF + HF + 2 H₂O", "free_energy_at_25_C_kJ_per_mol": {"ωB97M-V": 26.9, "PBE0-D3(BJ)": 30.1, "r²SCAN-D4": 30.0, "LC-ωPBE-D3(BJ)": 28.6, "CCSD(T)": 33.3, "ωB97M-V in C-PCM": 30.5}, "energy_without_thermal_terms_by_ωB97M-V_kJ_per_mol": -26.1, "centre": "Si2", "centre's_charge": 0.94, "centre's_neighbours": [{"atoms": "Si2–H4", "group": "H, which leaves", "length_ang": 1.477, "bond_order": 0.92, "charge": -0.17}, {"atoms": "Si2–F1", "group": "F", "length_ang": 1.682, "bond_order": 0.52, "charge": -0.64, "hydrogen_bonds_accepted": 0, "angle_from_the_leaving_atom": 100}, {"atoms": "Si2–Ge3", "group": "GeH₃", "length_ang": 2.39, "bond_order": 0.97, "charge": 0.18, "angle_from_the_leaving_atom": 117}, {"atoms": "Si2–O6", "group": "OH₂", "length_ang": 2.359, "bond_order": 0.19, "charge": -0.75, "hydrogen_bonds_accepted": 0, "angle_from_the_leaving_atom": 78}, {"atoms": "Si2–H9", "group": "H", "length_ang": 1.477, "bond_order": 0.92, "charge": -0.17, "angle_from_the_leaving_atom": 116}]}], "net_reaction": {"about": "That bond's reaction with the neutral reagent, between separate molecules in the continuum with no explicit water, each at 1 mol/L but for water, which is pure. Against eight measured equilibria, ωB97M-V's net reactions are 28 kJ/mol (109%) too favourable for the four in which HF replaces a borate's OH, and 6 (47%) off on average for the rest. Against the NBS tables (Wagman et al., J. Phys. Chem. Ref. Data 11, Suppl. 2, 1982), ωB97M-V in SMD hydrates a lone HF 14 kJ/mol (43%) too weakly, and a water 4 kJ/mol (16%) too strongly, which by itself makes the side with HF too high.", "smiles": "F + F[SiH2][GeH3] >> F[SiH](F)[GeH3] + [H][H]", "free_energy_at_25_C_kJ_per_mol": {"ωB97M-V": -110.1, "PBE0-D3(BJ)": -100.7, "r²SCAN-D4": -116.4, "LC-ωPBE-D3(BJ)": -104.2, "CCSD(T)": -109.0, "ωB97M-V in C-PCM": -113.6}, "energy_without_thermal_terms_by_ωB97M-V_kJ_per_mol": -106.1}, "other_saddles_or_held_points": {"about": "These are the structures' own B3LYP-D4 energies, with no thermal terms, above the reactants' complex. None is on the paths above.", "list": [{"between": ["the reactants' complex", "intermediate 2"], "is_a_saddle": false, "energy_kJ_per_mol": 12.1, "changing_bonds_ang": ["Si–O 3.37"]}]}, "starts_in_the_search": 9740, "series": ["Si(GeH₃)–H, with H or F on the centre, in which what changes is the number of F groups on the centre", "SiH(GeH₃)F–H with each etchant"], "structures_ang": {"the separate cluster": ["F -0.662 1.178 1.840", "Si -0.801 -0.129 0.857", "Ge 0.796 0.071 -0.906", "H -0.567 -1.313 1.717", "H -2.202 -0.131 0.372", "H 0.481 1.301 -1.776", "H 2.213 0.217 -0.321", "H 0.741 -1.195 -1.783"], "the reactants' complex": ["F 1.157 -3.840 0.785", "Si 1.036 -2.285 0.204", "Ge -0.561 -1.246 1.644", "H 2.428 -1.803 0.319", "F -1.658 2.749 -0.268", "O -1.319 0.652 -2.085", "O 1.000 0.115 -0.778", "O 0.511 2.309 0.715", "H 0.601 -2.505 -1.192", "H 0.132 -0.250 2.596", "H -1.275 -2.310 2.506", "H -1.629 -0.481 0.841", "H 0.185 0.242 -1.333", "H -1.978 -0.046 -1.949", "H -1.605 1.386 -1.502", "H 1.747 0.186 -1.392", "H -0.744 2.602 0.159", "H 0.827 1.510 0.212", "H 1.147 3.016 0.519"], "saddle 1": ["F -0.811 -4.063 -0.184", "Si -0.711 -2.471 0.329", "Ge 0.576 -1.467 -1.414", "H -2.144 -2.122 0.397", "F -0.674 -0.275 1.152", "O -1.678 1.675 -0.428", "O 0.681 2.954 0.046", "O 1.331 0.934 1.476", "H -0.042 -2.652 1.633", "H -0.206 -0.336 -2.113", "H 1.885 -0.862 -0.864", "H 0.960 -2.508 -2.491", "H 0.400 0.322 1.345", "H -1.686 1.329 -1.334", "H -1.413 0.904 0.126", "H 0.534 3.770 0.549", "H -0.224 2.617 -0.192", "H 1.162 1.791 0.929", "H 2.059 0.459 1.038"], "intermediate 1": ["F 2.068 -2.757 -1.155", "Si 0.911 -1.512 -1.534", "Ge -0.253 -1.813 0.546", "H 1.966 -0.473 -1.642", "F -0.320 -0.144 -1.986", "O 1.664 1.678 0.939", "O -0.452 1.864 -0.522", "O -2.467 1.465 1.034", "H 0.439 -2.208 -2.756", "H -0.233 -3.287 1.024", "H 0.391 -0.994 1.695", "H -1.742 -1.386 0.503", "H -0.421 1.057 -1.151", "H 1.665 0.772 1.294", "H 2.474 1.739 0.407", "H 0.396 1.817 0.050", "H -1.248 1.730 0.107", "H -2.445 0.520 1.265", "H -2.395 1.933 1.882"], "saddle 2": ["F -1.360 -1.573 -1.299", "Si -2.087 -0.257 -0.596", "Ge -0.859 1.793 -0.568", "H -1.169 -0.691 0.836", "F -3.005 0.058 -1.983", "O 2.109 1.183 1.783", "O 1.006 -1.141 1.095", "O 1.488 -1.721 -1.456", "H -3.243 -0.564 0.276", "H -1.477 2.906 -1.442", "H 0.578 1.538 -1.075", "H -0.743 2.318 0.880", "H 1.312 -1.368 0.167", "H 1.434 1.873 1.671", "H 2.348 1.221 2.723", "H -0.193 -0.896 0.952", "H 1.438 -0.272 1.350", "H 1.880 -2.590 -1.634", "H 0.544 -1.817 -1.680"], "the products' complex": ["F -2.270 1.388 -1.537", "Si -1.355 0.754 -0.262", "Ge 0.735 0.688 -1.424", "H -1.024 -1.743 -2.735", "F -1.595 2.074 0.686", "O 1.639 1.496 2.266", "O 0.423 -2.481 0.968", "O -0.423 0.024 1.392", "H -2.244 -0.401 -0.041", "H 1.728 1.695 -0.798", "H 1.388 -0.708 -1.325", "H 0.594 1.040 -2.921", "H 2.008 1.914 1.470", "H 1.351 2.237 2.822", "H -1.699 -2.050 -2.559", "H 0.822 -2.460 0.082", "H -0.313 -3.109 0.891", "H -0.107 -0.916 1.280", "H 0.345 0.557 1.745"], "intermediate 2": ["F 0.679 -3.879 -0.804", "Si 0.409 -2.235 -1.033", "Ge -0.150 -1.554 1.189", "H 1.734 -1.840 -1.551", "F -2.329 1.288 -0.856", "O 0.086 0.040 -1.570", "O -1.072 2.320 0.942", "O 1.470 1.779 0.108", "H -0.687 -2.300 -2.021", "H 0.876 -0.540 1.737", "H -0.170 -2.764 2.152", "H -1.540 -0.888 1.242", "H -0.119 2.170 0.713", "H -0.825 0.368 -1.431", "H 0.647 0.653 -1.043", "H -1.216 1.839 1.773", "H -1.832 1.723 -0.083", "H 2.018 1.312 0.759", "H 2.020 2.507 -0.224"]}, "run_times": ["search by a learned potential (OrbMol-v2) plus a model of solvation, 2 runs (11 to 19 atoms): 238 to 1,085 s each on 16 vCPUs (AMD EPYC).", "convergence of saddles, with the descents to their ends, by B3LYP-D4 in C-PCM water, in PySCF, 5 runs (19 atoms): 48 to 401 s each on 8 vCPUs (AMD EPYC).", "relaxation of the lowest candidates by B3LYP-D4 in C-PCM water, in PySCF, 4 runs (19 atoms): 122 to 339 s each on 8 vCPUs (AMD EPYC).", "vibrations by B3LYP-D4 in C-PCM water, in PySCF, 6 runs (19 atoms): 224 to 353 s each on 16 vCPUs (AMD EPYC).", "search by a learned potential (OrbMol-v2) plus a model of solvation, 4 runs (2 to 8 atoms): 11 to 27 s each on 4 vCPUs (AMD EPYC).", "relaxation of the lowest candidates by B3LYP-D4 in C-PCM water, in PySCF, 5 runs (2 to 11 atoms): 12 to 117 s each on 4 vCPUs (AMD EPYC).", "vibrations by B3LYP-D4 in C-PCM water, in PySCF, 5 runs (2 to 11 atoms): 4 to 113 s each on 4 vCPUs (AMD EPYC).", "def2-TZVPD single points in PySCF, in four functionals in SMD water, and in ωB97M-V also in C-PCM and a vacuum, 11 runs (2 to 19 atoms): 5 to 346 s each on 4 vCPUs (AMD EPYC)."]}